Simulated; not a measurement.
{"formula": "Mg3ZnTe4", "space_group": "P-43m", "property": "vacancy", "of": {"defect": "Zn vacancy", "charge": 0}, "method": {"name": "r²SCAN+rVV10 supercell, relaxed in a fixed cell", "program": "dft", "known_error": "In 25 pure metals the vacancy's energy was 0.3 eV from the measured one on average and up to 1.1 eV off, and five vacancies other than O's in compounds with a gap were 0.2 to 1.1 eV too low; no alloy or metallic compound was checked, and of magnetic compounds only two oxides, whose O vacancies were 0.3 and 0.9 eV too high."}, "notes": ["It is in a supercell of 64 atoms that repeats every 12.7 Å.", "In the compound the chemical potential of Zn is at most its element's, and wherever it is lower, the vacancy costs less by as much.", "Only the neutral defect was calculated, though in a crystal with a gap a charged one may cost less.", "The values leave out spin–orbit coupling.", "The remaining notes are on the crystal's structure and ground state.", "The gap in r²SCAN+rVV10 is typically 20 to 30% too narrow, by our tests.", "With spin–orbit coupling a gap in r²SCAN+rVV10 is usually too narrow, so it needn't be nearer the real one than the gap without."], "values": {"formation_energy_with_its_atom_put_in_its_element_eV": 3.35, "the_same_with_no_atom_moved_eV": 3.39, "element_as": "hcp Zn (space group P6_3/mmc)", "change_of_net_moment_muB": 2.0}, "structure": {"cell": {"a": 6.352}, "sites": [["Mg", "3c", 0, 0.5, 0.5], ["Zn", "1a", 0, 0, 0], ["Te", "4e", 0.2421, 0.2421, 0.2421]], "relaxed_in": "r²SCAN+rVV10", "starting_structure": "a calculated one from the Alexandria database"}, "ground_state": {"method": "r²SCAN+rVV10", "program": "dft", "energy_above_hull_meV_per_atom": 15, "magnetic_order": "none"}, "notes_on_the_results": {"notes": ["Relaxing moves the nearest atoms: 4 Te by 0.09 Å inwards.", "The crystal's gap in r²SCAN+rVV10 is 2.41 eV, and the vacancy leaves 2.0 empty states about 0.2 eV above the valence band.", "A learned potential (PET-OMat) gave DFT its first guess, and found no other low minimum by pushing the atoms around this vacancy. A further starting structure for DFT had a new bond between two of the vacancy's anions. That gave no clearly lower form. Also relaxed: the same site from a starting structure with bonded anions, 0.27 eV higher (its largest move is Te's 0.76 Å and its shortest new contact is Te–Te at 2.84 Å). A hybrid might put the form with bonded anions lowest, since a functional without exact exchange favours holes that are spread out. HSE with 34.5% exact exchange and spin–orbit coupling puts the Te–Te pair of CdTe's Cd vacancy 0.52 eV under the tetrahedral form (Kavanagh et al., arXiv:2103.00984)."]}, "run_times": {"this_property": ["The learned potential PET-OMat, relaxations of a supercell with a vacancy (63 atoms, 1 defect position): 21 s on 16 vCPUs (Intel Xeon).", "r²SCAN+rVV10 relaxation in a fixed cell, 4 runs (4 k-points): from 19 s (63 atoms, 4 steps) to 35 s (63 atoms, spin-polarised, 4 steps) on 16 vCPUs (AMD EPYC), summing to 1.8 min.", "r²SCAN+rVV10 single point, 8 runs (63 atoms, spin-polarised): from 22 s (4 k-points) to 48 s (3×3×3 k-mesh) on 16 vCPUs (AMD EPYC), summing to 4.3 min.", "r²SCAN+rVV10 single point, 2 runs (8 atoms): 5 s (32 k-points) and 12 s (6×6×6 k-mesh) on 4 vCPUs.", "Together these used 1.7 vCPU-hours.", "Its runs, timed or not, include those on the perfect crystal, but not any shared ones behind its element's energy."]}}